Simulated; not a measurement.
{"formula": "La2Pt4Al3Si", "space_group": "P-4m2", "property": "Bader charges", "method": {"name": "r²SCAN, with Bader's analysis of the density", "program": "our DFT code", "known_error": "In our tests on over 100 crystals, our DFT code's and VASP's mean charges of an element differed by 0.01 e in the median, and by about 0.3 e at most, in perchlorates, where our DFT code's match a calculation with all the electrons."}, "notes": ["Sites are numbered by element in the order of the structure's list, and are given only where an element's atoms differ by 0.05 e or more.", "A Bader charge is not an oxidation state: in a salt it's usually smaller, and in an alloy it also counts how the atoms share the space.", "Our own script averages the atoms' charges, and gives any maximum of the density on a bond between two like atoms of a non-metal or metalloid to those atoms.", "Electrons between the atoms, as in an electride, count as an atom's unless the density has a maximum there.", "The values leave out spin–orbit coupling."], "values": {"mean_charges_e": {"La": 1.63, "Pt": -2.32, "Al": 1.84, "Si": 0.48}, "charges_of_unlike_sites_e": {"Pt1": -1.96, "Pt2": -1.98, "Pt3": -2.66}, "mean_basin_volumes_Å3": {"La": 20.8, "Pt": 28.6, "Al": 7.1, "Si": 14.1}}, "structure": {"cell": {"a": 4.329, "c": 10.224}, "sites": [["La", "2g", 0, 0.5, 0.2564], ["Pt", "1a", 0, 0, 0], ["Pt", "1b", 0.5, 0.5, 0], ["Pt", "2g", 0, 0.5, 0.6246], ["Al", "1c", 0.5, 0.5, 0.5], ["Al", "2g", 0, 0.5, 0.8731], ["Si", "1d", 0, 0, 0.5]], "relaxed_in": "r²SCAN", "starting_structure": "a calculated one from the Alexandria database"}, "ground_state": {"method": "r²SCAN", "program": "our DFT code", "energy_above_hull_meV_per_atom": 15, "magnetic_order": "none"}, "run_times": {"this_property": ["Our DFT code, r²SCAN single point with Bader charges (10 atoms, 486 k-points): 47 s on 4 vCPUs (AMD EPYC)."]}}